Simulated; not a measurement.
{"formula": "Ag2SnF8", "space_group": "C2/m", "property": "a calculation that gave no result", "of": {"calculation": "magnetocrystalline anisotropy", "settings": {"functional": "r2SCAN", "self-consistent": false}}, "method": {"name": "magnetocrystalline anisotropy, for the crystal as relaxed in r²SCAN", "program": "dft"}, "notes": ["The remaining notes are on the crystal's structure and ground state.", "r²SCAN can choose the wrong magnetic order, or give one to a crystal that really has none."], "caution": "The crystal's structure or ground state is in some doubt; see the notes after the results.", "structure": {"cell": {"a": 9.144, "b": 7.233, "c": 4.759, "beta": 101.72}, "sites": [["Ag", "4i", 0.359, 0, 0.7135], ["Sn", "2a", 0, 0, 0], ["F", "4i", 0.1289, 0, 0.7099], ["F", "4i", 0.4163, 0, 0.2379], ["F", "8j", 0.1312, 0.1904, 0.2151]], "relaxed_in": "r²SCAN", "starting_structure": "a calculated one from the Alexandria database"}, "ground_state": {"method": "r²SCAN", "program": "dft", "energy_above_hull_meV_per_atom": 33, "magnetic_order": "antiferromagnetic"}, "notes_on_the_results": {"notes": ["The anisotropy is not settled, since second variation couldn't be solved, and self-consistent runs alone aren't made for an order of so low a symmetry. The finest k-mesh has 48 points, with a smearing of 0.05 eV.", "The remaining notes are on the crystal's structure and ground state.", "In rougher runs, whose k-points may differ, another magnetic order has nearly the lowest one's energy, and a gap in r²SCAN that is about 0.3 eV narrower.", "Without a U, the gap in r²SCAN of a compound with moments on an open d shell can be several times too narrow."]}, "run_times": {"this_calculation": ["r²SCAN single point with force-theorem magnetic anisotropy, stopped by an error (22 atoms, 48 k-points, spin-polarised): 35 s on 16 vCPUs (AMD EPYC).", "r²SCAN single point (22 atoms, 48 k-points, spin-polarised): 18 s on 16 vCPUs (AMD EPYC).", "pymatgen, Ewald sums of magnetic dipoles: 1 s on 4 vCPUs (Intel Xeon).", "Together these used 14 vCPU-minutes."]}}